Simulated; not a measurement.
{"formula": "Sc2AuGe", "space_group": "P2_1/m", "property": "optical response and colour of a metal", "method": {"name": "r²SCAN", "program": "dft", "known_error": "In our tests on 21 metals, its reflectance near 633 nm missed the measured one by 4 percentage points in the median, but by 19 to 28 in copper, TiN and AuAl₂, and in an earlier test by 38 in VN."}, "notes": ["The spectrum is that of independent particles, without local fields or spin–orbit coupling. The free electrons' damping isn't calculated, but taken as 0.1 eV. The transitions between bands are smeared by 0.1 eV, and their lifetimes, which would smooth peaks and dips, are left out.", "A reflectance is a flat surface's at normal incidence, and the colour is that of its mirror reflection in daylight. They and ε are means over polarisations. The film is free-standing and has that mean ε, and the sunlight is AM1.5G. The sphere is far smaller than the wavelength, and a value for a range is a mean over photon energy.", "r²SCAN puts the filled d bands of Au too high, so any transitions from them begin too low, in a true metal by some tenths of an eV.", "The lowest plasmon is taken as the first energy at which ε₁ rises through zero with an ε₂ under 2, or under 5 if that zero is sharp. The strongest peak of energy loss can lie far higher. Over 8 eV ε₁ often grazes zero, so the plasmon can be many eV wide, and another zero could have counted. Its energy hasn't been tested against measurement."], "structure": {"cell": {"a": 5.508, "b": 4.11, "c": 7.502, "beta": 110.06}, "sites": [["Sc", "2e", 0.2161, 0.25, 0.4269], ["Sc", "2e", 0.2178, 0.25, 0.9303], ["Au", "2e", 0.6752, 0.25, 0.7938], ["Ge", "2e", 0.6739, 0.25, 0.2937]], "relaxed_in": "r²SCAN", "starting_structure": "a calculated one from the Alexandria database"}, "values": {"unscreened_plasma_energy_of_free_electrons_eV": 3.3, "least_unscreened_plasma_energy_over_polarisations_eV": 2.13, "polarisation_of_plasmon_and_onset": "in the direction in which the crystal conducts best", "lowest_plasmon_eV": 13.86, "interband_onset_eV": null, "reflectance_percent": {"450 nm": 47, "550 nm": 48, "633 nm": 49, "650 nm": 50}, "permittivity_at_633_nm": {"ε1": 2.0, "ε2": 19}, "interband_ε2": {"0.5 eV": 33, "0.75 eV": 17, "1 eV": 17, "1.25 eV": 17, "1.5 eV": 23, "2 eV": 18, "3 eV": 10, "5 eV": 10}, "colour_CIELAB": {"L*": 75, "a*": 0, "b*": 2, "C*": 2}, "sunlight_absorbed_by_an_opaque_piece_percent": 48, "daylight_through_a_10_nm_film_percent": 27, "width_of_hyperbolic_range_eV": 0.0, "absorption_of_a_small_sphere_in_water_um2_per_um3": {"400 to 700 nm": 17, "700 to 1350 nm": 6.3}, "mean_interband_ε2_from_800_to_2500_nm": 20}, "ground_state": {"method": "r²SCAN", "program": "dft", "energy_above_hull_meV_per_atom": 41, "magnetic_order": "none"}, "notes_on_the_results": {"notes": ["The free electrons' plasma energy is 3.30 eV (4.7 at 8° from c, 2.4 nearly perpendicular to the bc plane and 2.1 along b). The plasmon is given for light polarised in the direction in which the crystal conducts best. That polarisation's ε₁ first rises through zero at 1.58 eV, but with an ε₂ of 12 that is too damped to count as a plasmon. The lowest zero that is sharp, or has little loss, is the plasmon at 13.86 eV.", "Up to 8 eV, the mean ε₂ of the transitions between bands has a local peak of 23 at 1.5 eV. For light polarised in the direction in which the crystal conducts best, the ε₂ of the transitions between bands is already over 1 at 0.3 eV, the lowest energy that is looked at, so no onset is given. A clear window, in which it stays under 1 just above the plasmon, is looked for only where the plasmon lies under 5 eV.", "At 633 nm, by axis, ε is −1.5 + 20i along b, 3.0 + 12i nearly perpendicular to the ab plane and 4.6 + 24i at 6° from a. Depending on the polarisation, the reflectance runs from 38 to 55%, a contrast of 17 points.", "The absorption of a small sphere of it in water has no strong, clear peak between 0.5 and 5 eV, but rises to 45 μm² per μm³ by 5 eV. The sphere's plasmon needs ε₁ near −3.5 and a small ε₂.", "From 1.79 eV to 3.13 eV, ε₁ is negative for one polarisation and positive for another, and that is the widest of several such stretches. But to count as hyperbolic it has to be larger in size than ε₂ in both, and no such range is 0.05 eV wide. Within that stretch it comes nearest at 2.42 eV, where ε is −2.3 + 15i at 37° from a and 2.3 + 14i at 17° from c."]}, "run_times": {"this_property": ["r²SCAN single point with independent-particle optics (8 atoms, 378 k-points, 189-point k-mesh for the optics, 125 bands, k·p interpolation between the k-points): 92 s on 4 vCPUs (AMD EPYC)."]}}